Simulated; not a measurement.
{"material": "amorphous Ta₀.₉Sc₀.₁O₂.₄ on monolayer WS₂", "family": "amorphous insulators on monolayer channels", "design": {"channel": "WS2", "host": "Ta", "guest": "Sc", "share": 0.1, "nitrogen": 0}, "what": "one periodic stack of amorphous Ta₀.₉Sc₀.₁O₂.₄ and monolayer WS₂, with two interfaces", "formula": "Sc3Ta29W12H8O81S24", "method": "A stack is periodic, with one perfect trigonal prismatic sheet of 12 formula units between the two faces of a film of the insulator. The film was melted and quenched alone by the learned potential PET-MAD, with every mass set to 25 u, and four hydrogens on each face, which extra anions balance (two H₂O in an oxide). Restraints kept it within 21 Å, the anions apart, and each hydrogen on an anion near its face. That potential, with D3's dispersion, laid the sheet on the film and set the stack's height. Then r²SCAN+rVV10 relaxed its atoms for up to about eight steps at Γ, and r²SCAN at one other k-point lined up the sheet and the film's middle by the potentials at their atoms. The insulator's edges are medians over 6 cells of the glass alone, which PET-MAD quenched and r²SCAN relaxed. They are from PBE0 with 1/ε∞ of exact exchange, in one snapshot of PET-MAD's zero-point and 300 K vibrations. The sheet is cut from the 2H crystal, as r²SCAN+rVV10 relaxes that. Its edges are the free sheet's in HSE06, each moved as spin–orbit coupling moves r²SCAN's. The code is our DFT code, but for the crystal, the spin–orbit shifts and the glass's ε∞, which are VASP's.", "check_against_measurements": {"summary": "This method failed its check, against 20 barriers for holes by photoemission on MoS₂ and WS₂ of one or more layers. A change of insulator was 1.31 eV off (root mean square), where 0.5 was allowed and predicting no change gives 1.28. The values were 1.0 eV off, and the worst, one each of TiO₂ and ZnO, 2.5 eV. Three changes of channel on silica were 0.95 eV off, against 0.57. Six conduction edges by internal photoemission were from 0.4 eV too low to 1.4 eV too high. These figures are from before hydrogen was tethered to the anions in the melt. The channel's gap, which the barrier for electrons subtracts, is unchecked, as are the density, the permittivity and the bonds.", "properties": {}}, "caveats": ["The barriers rest on the dipoles of the film's faces, which the potential and the assumed amount of hydrogen set, and the standard errors leave that out. The potential feels no long-range field, and nothing keeps a film unpolarised. So a stack's barriers are for the film's middle, between faces whose own can differ by 2 eV. An insulator that is grown on a sheet may meet it quite differently, and its screening of the sheet's gap isn't included.", "A stack has a gap if r²SCAN gives it over 0.3 eV at its one k-point. The others are averaged in, and the mean is unsound if they are the majority.", "By our own rule, a cell is partly crystallised if its cations' strongest Bragg peak is over half a perfect crystal's. Glassy ones have 0.15 to 0.4 of it, and some lie between.", "The hybrid's gaps of these glasses can miss those of real films by about 2 eV either way. Silica's is 9.9 eV against a measured 8.9 (Afanas'ev and Stesmans, 2000).", "The quick quench leaves defects in some films, such as molecules of water, or silicon with under four anions."], "this_stack": {"electron_barrier_ev": 0.565, "hole_barrier_ev": 2.922, "r2scan_gap_at_one_k_point_ev": 1.922}, "mean_of_all_stacks": {"electron_barrier_ev": 0.782, "hole_barrier_ev": 2.702, "percent_with_a_gap": 100.0}, "partly_crystallised": false, "strongest_bragg_peak_of_the_cations": 0.236, "closest_pair_across_without_hydrogen": {"atoms": "S–O", "angstrom": 2.87}, "hydrogens_on_no_anion": 0, "oxygens_with_two_or_more_hydrogens": 0, "quench_ps": 13.8, "structure_from_learned_potential": {"lattice_angstrom": [[10.97, 0.0, 0.0], [-5.485, 9.5, 0.0], [0.0, 0.0, 25.118]], "sites_fractional": [["W", 0.1925, 0.6685, 0.0628], ["S", 0.8597, 0.3357, 0.0003], ["S", 0.8591, 0.3363, 0.1249], ["W", 0.3586, 0.0021, 0.0624], ["S", 0.0264, 0.6689, 0.0005], ["S", 0.0261, 0.6691, 0.1247], ["W", 0.1922, 0.1686, 0.0625], ["S", 0.8587, 0.8353, 0.0009], ["S", 0.8603, 0.8364, 0.1256], ["W", 0.3595, 0.5018, 0.0634], ["S", 0.0257, 0.169, 0.0004], ["S", 0.0267, 0.1695, 0.1253], ["W", 0.5268, 0.8358, 0.0634], ["S", 0.1934, 0.5021, 0.001], ["S", 0.1926, 0.5026, 0.1252], ["W", 0.5251, 0.3355, 0.0625], ["S", 0.1926, 0.0021, 0.0002], ["S", 0.1924, 0.0024, 0.1247], ["W", 0.6938, 0.6699, 0.0638], ["S", 0.3595, 0.3365, 0.0005], ["S", 0.3589, 0.3345, 0.1248], ["W", 0.8598, 0.0028, 0.0631], ["S", 0.5284, 0.6689, 0.0026], ["S", 0.526, 0.6692, 0.1257], ["W", 0.6934, 0.1687, 0.0626], ["S", 0.3599, 0.8348, 0.0008], ["S", 0.3589, 0.8362, 0.1249], ["W", 0.86, 0.5022, 0.0625], ["S", 0.5259, 0.1689, 0.0004], ["S", 0.5265, 0.1699, 0.1239], ["W", 0.0259, 0.8357, 0.0628], ["S", 0.6928, 0.5033, 0.0008], ["S", 0.6924, 0.5015, 0.1241], ["W", 0.0257, 0.335, 0.0629], ["S", 0.6924, 0.0011, 0.0008], ["S", 0.6926, 0.0027, 0.1254], ["Ta", 0.36, 0.0354, 0.4942], ["O", 0.8771, 0.2483, 0.3248], ["O", 0.8326, 0.6638, 0.5355], ["Ta", 0.6514, 0.4662, 0.6771], ["Ta", 0.9996, 0.9723, 0.3135], ["O", 0.5858, 0.4319, 0.4134], ["O", 0.7322, 0.251, 0.8322], ["O", 0.3678, 0.9196, 0.4345], ["O", 0.983, 0.383, 0.6325], ["O", 0.7669, 0.0257, 0.4177], ["O", 0.7676, 0.1179, 0.6392], ["Ta", 0.0697, 0.0131, 0.6414], ["O", 0.6066, 0.0498, 0.2844], ["Ta", 0.7182, 0.0597, 0.3397], ["O", 0.8049, 0.0113, 0.7452], ["O", 0.2381, 0.3805, 0.8778], ["Ta", 0.3944, 0.5388, 0.8449], ["Ta", 0.7121, 0.6454, 0.807], ["Ta", 0.695, 0.3424, 0.4118], ["O", 0.6015, 0.2934, 0.6386], ["O", 0.148, 0.1966, 0.6959], ["Ta", 0.4358, 0.3364, 0.4707], ["O", 0.0484, 0.4425, 0.4174], ["Ta", 0.6499, 0.5808, 0.5493], ["Ta", 0.905, 0.6424, 0.2987], ["O", 0.8442, 0.057, 0.8607], ["Ta", 0.736, 0.9615, 0.6766], ["Ta", 0.5439, 0.4481, 0.29], ["O", 0.0101, 0.5593, 0.7346], ["O", 0.5014, 0.1977, 0.4529], ["O", 0.9942, 0.5696, 0.5582], ["Ta", 0.7775, 0.1178, 0.8042], ["O", 0.7902, 0.0687, 0.5367], ["O", 0.0437, 0.1563, 0.599], ["O", 0.6085, 0.3081, 0.2768], ["O", 0.0444, 0.5814, 0.2992], ["O", 0.2782, 0.101, 0.6284], ["Ta", 0.2791, 0.2499, 0.7476], ["O", 0.8337, 0.976, 0.3132], ["O", 0.4154, 0.6593, 0.9024], ["O", 0.5984, 0.4061, 0.521], ["Ta", 0.4321, 0.1479, 0.6696], ["O", 0.8374, 0.4619, 0.3609], ["Ta", 0.1694, 0.8436, 0.3953], ["O", 0.1224, 0.8086, 0.8108], ["Ta", 0.0077, 0.5638, 0.6303], ["Ta", 0.4744, 0.8031, 0.7617], ["O", 0.4027, 0.6166, 0.429], ["O", 0.6418, 0.17, 0.3771], ["O", 0.0418, 0.8946, 0.5873], ["O", 0.4259, 0.7541, 0.574], ["O", 0.0442, 0.6825, 0.4565], ["Sc", 0.0167, 0.8244, 0.5115], ["O", 0.1529, 0.3799, 0.3279], ["O", 0.2333, 0.7089, 0.3757], ["Ta", 0.4158, 0.6528, 0.5057], ["Ta", 0.8477, 0.4118, 0.7847], ["O", 0.4547, 0.3479, 0.6994], ["O", 0.2245, 0.597, 0.5035], ["O", 0.4245, 0.4852, 0.517], ["O", 0.5743, 0.9833, 0.7892], ["O", 0.0895, 0.0855, 0.376], ["Sc", 0.4468, 0.0957, 0.2957], ["O", 0.5617, 0.7118, 0.7975], ["Ta", 0.154, 0.6762, 0.7819], ["Ta", 0.3507, 0.8646, 0.5937], ["O", 0.8172, 0.39, 0.4685], ["O", 0.1648, 0.1338, 0.8039], ["O", 0.3163, 0.1785, 0.5142], ["O", 0.0415, 0.5157, 0.8346], ["O", 0.3366, 0.4297, 0.7791], ["O", 0.4104, 0.4868, 0.3291], ["O", 0.1703, 0.957, 0.4541], ["O", 0.2273, 0.8605, 0.5386], ["O", 0.4449, 0.9846, 0.6547], ["O", 0.6122, 0.5649, 0.6228], ["O", 0.3055, 0.7929, 0.7355], ["O", 0.9992, 0.3415, 0.5264], ["O", 0.7187, 0.3721, 0.7326], ["O", 0.7178, 0.5997, 0.3145], ["O", 0.19, 0.7256, 0.6355], ["O", 0.8578, 0.8277, 0.8179], ["O", 0.2735, 0.9694, 0.3429], ["O", 0.6333, 0.7362, 0.5205], ["Sc", 0.053, 0.934, 0.7827], ["O", 0.5289, 0.8478, 0.4728], ["O", 0.9921, 0.7938, 0.3601], ["O", 0.3518, 0.1141, 0.7389], ["O", 0.9174, 0.2779, 0.7693], ["O", 0.8492, 0.9103, 0.6451], ["Ta", 0.9242, 0.2197, 0.5833], ["O", 0.1252, 0.1347, 0.2796], ["O", 0.9679, 0.8178, 0.2643], ["O", 0.5238, 0.491, 0.2252], ["Ta", 0.2304, 0.262, 0.3461], ["O", 0.5499, 0.8088, 0.6934], ["O", 0.3492, 0.0333, 0.2306], ["O", 0.3894, 0.2554, 0.3184], ["O", 0.554, 0.8579, 0.3536], ["Ta", 0.0223, 0.5106, 0.4855], ["O", 0.8121, 0.5483, 0.8197], ["O", 0.5616, 0.5299, 0.8573], ["O", 0.8478, 0.5664, 0.6524], ["O", 0.3001, 0.3123, 0.418], ["O", 0.8969, 0.907, 0.482], ["O", 0.3148, 0.6556, 0.8092], ["O", 0.4746, 0.0346, 0.55], ["O", 0.8419, 0.5379, 0.2331], ["O", 0.0531, 0.9159, 0.7053], ["Ta", 0.7484, 0.9373, 0.4825], ["Ta", 0.0139, 0.4288, 0.3446], ["Ta", 0.4188, 0.786, 0.404], ["O", 0.6857, 0.6024, 0.7352], ["H", 0.3752, 0.5449, 0.3154], ["H", 0.6944, 0.3365, 0.2572], ["H", 0.7831, 0.5505, 0.2075], ["H", 0.3977, 0.0731, 0.1977], ["H", 0.3809, 0.7184, 0.9161], ["H", 0.8562, 0.9747, 0.8562], ["H", 0.195, 0.2895, 0.8602], ["H", 0.0787, 0.4599, 0.8499]]}, "structure_after_r2scan": {"lattice_angstrom": [[10.97, 0.0, 0.0], [-5.485, 9.5, 0.0], [0.0, 0.0, 25.118]], "sites_fractional": [["W", 0.215, 0.6727, 0.0599], ["S", 0.8826, 0.3397, 0.9967], ["S", 0.8818, 0.3396, 0.122], ["W", 0.3818, 0.0069, 0.0593], ["S", 0.0493, 0.6728, 0.9968], ["S", 0.0485, 0.6733, 0.1221], ["W", 0.2153, 0.1731, 0.0588], ["S", 0.8819, 0.8395, 0.9968], ["S", 0.8834, 0.8407, 0.1221], ["W", 0.3827, 0.5064, 0.0598], ["S", 0.0482, 0.1732, 0.9967], ["S", 0.0491, 0.1728, 0.1218], ["W", 0.5495, 0.8396, 0.0598], ["S", 0.2152, 0.5061, 0.9977], ["S", 0.2154, 0.506, 0.1223], ["W", 0.5479, 0.3393, 0.0591], ["S", 0.2153, 0.0063, 0.9964], ["S", 0.2144, 0.0066, 0.1213], ["W", 0.7163, 0.6737, 0.06], ["S", 0.3824, 0.3407, 0.9965], ["S", 0.3809, 0.3381, 0.1217], ["W", 0.8822, 0.0065, 0.0593], ["S", 0.5513, 0.673, 0.9981], ["S", 0.5492, 0.6734, 0.1226], ["W", 0.7157, 0.1731, 0.0592], ["S", 0.3821, 0.8395, 0.9976], ["S", 0.3823, 0.8401, 0.122], ["W", 0.8827, 0.5063, 0.0593], ["S", 0.5489, 0.1731, 0.9967], ["S", 0.5494, 0.1737, 0.1215], ["W", 0.0489, 0.8397, 0.0591], ["S", 0.7158, 0.507, 0.997], ["S", 0.7149, 0.5054, 0.121], ["W", 0.0485, 0.3394, 0.0596], ["S", 0.7151, 0.0058, 0.9969], ["S", 0.716, 0.0069, 0.122], ["Ta", 0.3546, 0.0366, 0.496], ["O", 0.8725, 0.2491, 0.3282], ["O", 0.8285, 0.6698, 0.5436], ["Ta", 0.6429, 0.4666, 0.6784], ["Ta", 0.9957, 0.9734, 0.3133], ["O", 0.5777, 0.4286, 0.4122], ["O", 0.7215, 0.2453, 0.8312], ["O", 0.3619, 0.9214, 0.436], ["O", 0.974, 0.382, 0.6343], ["O", 0.7575, 0.0196, 0.418], ["O", 0.7574, 0.1156, 0.64], ["Ta", 0.0643, 0.0169, 0.6433], ["O", 0.6061, 0.052, 0.284], ["Ta", 0.7133, 0.0593, 0.34], ["O", 0.8009, 0.0096, 0.7445], ["O", 0.2223, 0.3871, 0.879], ["Ta", 0.386, 0.5388, 0.8466], ["Ta", 0.702, 0.6411, 0.8094], ["Ta", 0.6881, 0.3405, 0.4122], ["O", 0.5932, 0.2934, 0.6389], ["O", 0.1418, 0.1985, 0.6973], ["Ta", 0.4294, 0.3375, 0.4708], ["O", 0.0425, 0.4429, 0.4199], ["Ta", 0.6433, 0.5816, 0.5513], ["Ta", 0.9002, 0.642, 0.2993], ["O", 0.8416, 0.0587, 0.8609], ["Ta", 0.7267, 0.9578, 0.6766], ["Ta", 0.5439, 0.4481, 0.2908], ["O", 0.0006, 0.5565, 0.7334], ["O", 0.4963, 0.1982, 0.4546], ["O", 0.9874, 0.5688, 0.5607], ["Ta", 0.7696, 0.112, 0.804], ["O", 0.7835, 0.0658, 0.5375], ["O", 0.0383, 0.1592, 0.6005], ["O", 0.611, 0.3089, 0.2818], ["O", 0.0391, 0.5807, 0.3002], ["O", 0.2732, 0.1034, 0.6304], ["Ta", 0.271, 0.2457, 0.7496], ["O", 0.8294, 0.9773, 0.3132], ["O", 0.4099, 0.667, 0.9011], ["O", 0.5982, 0.4133, 0.5194], ["Ta", 0.4266, 0.1479, 0.6714], ["O", 0.8334, 0.4626, 0.3629], ["Ta", 0.1628, 0.8477, 0.3966], ["O", 0.1119, 0.8039, 0.8107], ["Ta", 0.9996, 0.5628, 0.6332], ["Ta", 0.4646, 0.7972, 0.7607], ["O", 0.3955, 0.6171, 0.4295], ["O", 0.634, 0.1666, 0.3782], ["O", 0.0411, 0.9011, 0.589], ["O", 0.4195, 0.7524, 0.5753], ["O", 0.0337, 0.6826, 0.4594], ["Sc", 0.0108, 0.8243, 0.5137], ["O", 0.1482, 0.3815, 0.3304], ["O", 0.2226, 0.71, 0.3782], ["Ta", 0.4071, 0.6512, 0.5063], ["Ta", 0.8367, 0.4056, 0.7855], ["O", 0.4475, 0.3454, 0.7015], ["O", 0.2164, 0.597, 0.504], ["O", 0.416, 0.4833, 0.5177], ["O", 0.5673, 0.978, 0.7883], ["O", 0.0863, 0.0846, 0.3759], ["Sc", 0.4451, 0.0974, 0.2969], ["O", 0.5514, 0.7054, 0.797], ["Ta", 0.1439, 0.672, 0.7815], ["Ta", 0.3442, 0.8631, 0.5953], ["O", 0.8091, 0.3894, 0.4698], ["O", 0.1547, 0.1292, 0.8051], ["O", 0.3131, 0.1814, 0.5159], ["O", 0.0318, 0.5114, 0.8335], ["O", 0.3308, 0.4238, 0.782], ["O", 0.4031, 0.4844, 0.3261], ["O", 0.1647, 0.9588, 0.4567], ["O", 0.2215, 0.8607, 0.5403], ["O", 0.4389, 0.9832, 0.6564], ["O", 0.5966, 0.5605, 0.6244], ["O", 0.2958, 0.7885, 0.7352], ["O", 0.9888, 0.3417, 0.5288], ["O", 0.7095, 0.3694, 0.7329], ["O", 0.7149, 0.6025, 0.3168], ["O", 0.1831, 0.7238, 0.6368], ["O", 0.8472, 0.8232, 0.8206], ["O", 0.2674, 0.9728, 0.3444], ["O", 0.6263, 0.7327, 0.5189], ["Sc", 0.0413, 0.9294, 0.7846], ["O", 0.5197, 0.8467, 0.4743], ["O", 0.9859, 0.7941, 0.3614], ["O", 0.3462, 0.1124, 0.7409], ["O", 0.9066, 0.2731, 0.7682], ["O", 0.8429, 0.9088, 0.6461], ["Ta", 0.9148, 0.2182, 0.585], ["O", 0.1225, 0.138, 0.28], ["O", 0.9661, 0.8193, 0.2655], ["O", 0.5317, 0.4888, 0.2252], ["Ta", 0.2268, 0.2625, 0.3454], ["O", 0.5413, 0.8029, 0.6927], ["O", 0.3546, 0.0359, 0.231], ["O", 0.387, 0.2552, 0.3195], ["O", 0.5417, 0.8597, 0.3533], ["Ta", 0.0127, 0.5105, 0.4873], ["O", 0.802, 0.543, 0.8204], ["O", 0.5529, 0.5293, 0.8599], ["O", 0.8369, 0.5649, 0.6524], ["O", 0.2947, 0.3111, 0.4181], ["O", 0.8884, 0.9025, 0.483], ["O", 0.3051, 0.6497, 0.8073], ["O", 0.4688, 0.0335, 0.5516], ["O", 0.835, 0.5378, 0.2345], ["O", 0.0454, 0.9171, 0.7068], ["Ta", 0.7412, 0.9347, 0.4833], ["Ta", 0.0097, 0.4306, 0.3467], ["Ta", 0.4105, 0.7868, 0.405], ["O", 0.6794, 0.6002, 0.7368], ["H", 0.3679, 0.541, 0.3106], ["H", 0.6921, 0.336, 0.2593], ["H", 0.7721, 0.5435, 0.2086], ["H", 0.3982, 0.0213, 0.2003], ["H", 0.3784, 0.7269, 0.9166], ["H", 0.8479, 0.9727, 0.8589], ["H", 0.178, 0.2924, 0.8642], ["H", 0.0689, 0.458, 0.8511]]}, "definitions": "The barrier for holes is the channel's valence edge less the insulator's, and that for electrons is the insulator's conduction edge less the channel's. By our own rule, the glass's valence edge passes over one filled level for every 20 anions, which in oxides usually puts it 0.2 to 0.7 eV under the highest, and with nitrogen can put it further. Its conduction edge passes over up to as many empty levels that are spread over fewer than ten atoms.", "run_times": ["r²SCAN and HSE06 on the channel in our DFT code, 2 runs (3 to 12 atoms): 22 to 28 s each on 16 vCPUs (AMD EPYC, Intel Xeon).", "melt, quench and vibrations of the glass with PET-MAD, 6 runs (102 atoms): 1,667 to 2,326 s each on 4 vCPUs (AMD EPYC).", "r²SCAN relaxation of the glass in our DFT code, 6 runs (102 atoms): 134 to 610 s each on 16 vCPUs (AMD EPYC, Intel Xeon).", "levels of the glass in our DFT code, once with HSE06 and twice with dielectric-dependent PBE0, 6 runs (102 atoms): 219 to 523 s each on 16 vCPUs (AMD EPYC, Intel Xeon).", "melt and quench of the film with PET-MAD, 16 runs (121 atoms): 1,872 to 2,459 s each on 4 vCPUs (AMD EPYC).", "relaxation of the sheet on the film with PET-MAD and D3, 16 runs (157 atoms): 323 to 616 s each on 4 vCPUs (AMD EPYC).", "r²SCAN+rVV10 relaxation of the stack in our DFT code, 16 runs (157 atoms): 62 to 310 s each on 16 vCPUs (AMD EPYC, Intel Xeon)."]}